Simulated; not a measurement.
{"formula": "K4CaPu3O12", "space_group": "Im-3m", "property": "band gap", "method": {"name": "HSE06, without phonons or spin–orbit coupling", "program": "dft", "known_error": "We have no test on such magnets, and in our tests on four magnetic dioxides of actinides HSE06 missed the measured gap by 0.3 eV on average."}, "notes": ["Whether the gap is direct is left open, since the calculated cell is nearly 4 copies of a smaller one, whose bands it folds together.", "HSE06 with spin–orbit coupling isn't set up here for magnets.", "Spin–orbit coupling, which is left out, splits a partly filled f shell, and may change this gap markedly.", "The remaining notes are on the crystal's structure and ground state.", "A partly filled 5f shell has several states in r²SCAN, and a calculation can end in one that is up to 0.1 eV per atom above the lowest, with another gap and another ranking of the magnetic orders.", "r²SCAN puts the filled 5f levels of plutonium too high and the empty ones too low, so the real gap may be much wider than r²SCAN's, as it was by 1.5 to 2 eV in our tests of three dioxides.", "The ground state's two gaps alone don't show whether spin–orbit coupling has inverted the bands.", "r²SCAN can choose the wrong magnetic order, or give one to a crystal that really has none."], "caution": "The crystal's structure or ground state is in some doubt; see the notes after the results.", "values": {"band_gap_eV": 2.1, "gap_type": null, "least_direct_gap_eV": null, "band_gap_with_spin_orbit_eV": null}, "structure": {"cell": {"a": 8.507}, "sites": [["K", "8c", 0.25, 0.25, 0.25], ["Ca", "2a", 0, 0, 0], ["Pu", "6b", 0, 0.5, 0.5], ["O", "12d", 0.25, 0, 0.5], ["O", "12e", 0.2749, 0, 0]], "relaxed_in": "r²SCAN", "starting_structure": "a calculated one from the Alexandria database"}, "ground_state": {"method": "r²SCAN", "program": "dft", "energy_above_hull_meV_per_atom": 0, "band_gap_eV": 0.41, "band_gap_with_spin_orbit_eV": 0.15, "magnetic_order": "ferromagnetic"}, "notes_on_the_results": {"notes": ["The remaining notes are on the crystal's structure and ground state.", "The ground state's moments on plutonium are the spins alone, without the orbital moments that spin–orbit coupling brings. The real moments on plutonium, and their order, may be quite different, or they may vanish."]}, "run_times": {"this_property": ["HSE06 single point with band energies, 2 runs (20 atoms, 3×3×3 k-mesh, bands at 4 k-points, spin-polarised): 2.7 to 2.8 min each on 16 vCPUs (Intel Xeon).", "PBEsol+U single point, 2 runs (20 atoms, 2×2×2 k-mesh, spin-polarised): 14 to 17 s each on 4 vCPUs (Intel Xeon).", "PBEsol+U search for the lowest filling of the orbitals (20 atoms, 2×2×2 k-mesh, spin-polarised, light settings): 3.3 min on 4 vCPUs (Intel Xeon).", "Together these used 1.7 vCPU-hours."]}}